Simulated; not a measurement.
{"material": "amorphous Ge₂₉Sb₁₄Se₅₇", "nominal_atomic_percent": {"Ge": 29.0, "Sb": 14.0, "Se": 57.0}, "how_its_cells_were_made": "A learned potential (a NEP) cooled 6 melts of about 100 atoms (starting temperature 1200 K) at 0.7 K/ps, under 0.3 GPa, and another, PET-MAD, annealed them. VASP, in r²SCAN+rVV10 without spin, then relaxed each glass's atoms and volume at 0 K. The melts were cooled under a load, which was chosen to bring six trial glasses near their measured densities. So fast a quench leaves more disorder than a real glass has, and the composition may really crystallise or unmix.", "cell": "Number 6 of 6. One cell's values scatter about the glass's.", "atoms_in_the_cell": {"Ge": 29, "Sb": 14, "Se": 57}, "structure": {"method": "A learned potential's quench, last relaxed in r²SCAN+rVV10 by our DFT code.", "cubic_cell_side_angstrom": 14.217, "positions_angstrom": {"Ge": [[1.02, 11.8, 10.96], [9.67, 2.29, 7.17], [2.03, 0.19, 7.19], [2.45, 10.41, 4.63], [12.66, 1.93, 1.31], [8.05, 5.4, 5.5], [10.45, 13.92, 4.44], [3.06, 9.2, 13.32], [13.98, 13.97, 3.71], [8.26, 8.39, 3.73], [10.56, 9.29, 8.5], [13.91, 8.04, 7.86], [11.55, 9.1, 3.46], [5.01, 7.93, 9.89], [8.79, 1.94, 0.23], [14.15, 7.2, 13.67], [2.45, 3.2, 8.65], [0.14, 0.78, 10.21], [3.6, 1.2, 11.6], [11.26, 4.92, 13.78], [11.18, 8.64, 0.41], [3.2, 10.45, 8.07], [4.0, 12.91, 14.19], [9.33, 11.78, 3.12], [11.01, 2.01, 11.84], [6.07, 7.79, 13.02], [8.87, 12.68, 7.29], [4.81, 11.21, 11.22], [11.19, 5.81, 7.03]], "Sb": [[7.25, 13.91, 10.77], [8.81, 9.75, 13.82], [0.93, 3.16, 4.52], [8.99, 5.18, 9.72], [5.97, 0.65, 2.37], [4.43, 5.68, 12.63], [4.42, 5.57, 6.4], [6.12, 5.86, 2.06], [3.87, 3.36, 4.62], [2.69, 6.86, 4.49], [13.59, 8.81, 10.72], [6.44, 0.35, 5.24], [11.81, 12.74, 10.34], [0.41, 10.83, 2.68]], "Se": [[5.08, 9.34, 0.31], [8.32, 14.08, 1.67], [13.98, 6.35, 11.47], [12.47, 9.99, 7.38], [13.28, 6.36, 6.2], [13.53, 9.5, 13.33], [5.04, 8.72, 7.71], [11.59, 1.1, 9.72], [6.05, 12.49, 13.01], [7.5, 12.18, 5.3], [8.7, 10.81, 8.77], [4.01, 1.89, 7.45], [3.68, 11.89, 6.07], [4.55, 12.68, 2.27], [13.08, 5.88, 1.02], [9.93, 9.93, 4.99], [0.64, 3.16, 2.01], [2.44, 3.23, 11.07], [10.97, 8.6, 10.73], [12.84, 3.17, 12.77], [13.47, 11.92, 4.75], [10.28, 0.29, 13.24], [13.44, 12.89, 12.33], [5.58, 5.63, 10.22], [9.45, 7.46, 7.37], [7.9, 0.47, 8.18], [8.97, 3.26, 11.58], [6.13, 4.31, 14.16], [5.85, 12.34, 9.29], [2.37, 5.47, 8.01], [2.08, 7.49, 0.44], [7.23, 4.05, 3.48], [3.58, 5.16, 2.58], [11.06, 13.3, 6.78], [1.68, 8.93, 6.62], [8.75, 1.57, 4.86], [2.7, 13.7, 10.26], [11.62, 10.79, 1.74], [11.45, 4.67, 9.09], [4.19, 8.86, 3.91], [1.82, 0.63, 4.64], [10.23, 7.31, 2.6], [3.11, 0.89, 13.91], [12.28, 1.4, 4.1], [0.41, 2.16, 7.99], [10.5, 3.44, 1.5], [6.62, 9.22, 11.12], [0.2, 13.54, 1.5], [13.95, 12.84, 8.84], [13.78, 8.48, 3.76], [2.86, 8.23, 11.07], [5.8, 1.85, 11.03], [7.63, 10.07, 1.93], [10.38, 4.5, 5.25], [2.14, 11.4, 13.67], [8.25, 7.2, 13.68], [7.7, 3.84, 7.71]]}}, "density": {"method": "The volume that VASP's r²SCAN+rVV10 gave after the learned potential's quench.", "known_error": "It was about 4% under the measured density in 32 chalcogenide glasses and films.", "g_per_cm3": 4.8}, "thermal_conductivity": {"method": "Calculated by the harmonic theory of Allen and Feldman, in r²SCAN+rVV10 without spin, by our plane-wave PAW DFT code. That relaxed the cell's atoms again at its volume, to 0.003 eV/Å, and found its force constants by perturbation theory, at 300 eV and Γ. They were interpolated to 4×4×4 wavevectors, with the long-ranged forces of the Born charges. A mode's diffusivity sums its couplings to the others by the heat flux, and we gave that sum's delta function a Gaussian's standard deviation of 0.38 meV, which is four spacings of the lower half of the modes. The modes have Bose–Einstein statistics, and the structure is frozen at every temperature. Anharmonicity, the long free paths of sound waves, any electrons' heat and a film's interfaces are left out.", "known_error": "It usually reads low, and it failed its check on changes. For about 35 chalcogenide glasses and films at room temperature, it gave a median of about 0.75 of the measured value, and 0.6 to 1.15 for eight in ten. Most bulk selenides read about 0.7, as did Ge₂Sb₂Te₅, the best-measured film, while one laboratory's films and two Te-rich glasses mostly read high. It followed the changes among bulk Ge–Ga–Se glasses, but among like tellurides it did worse than assuming none. Other temperatures are unchecked, and many such glasses soften or crystallise below 600 K.", "at_300_k_w_per_m_k": 0.16, "along_x_y_and_z_at_300_k_w_per_m_k": [0.153, 0.163, 0.163], "by_temperature_w_per_m_k": {"100 K": 0.144, "150 K": 0.153, "200 K": 0.157, "250 K": 0.159, "300 K": 0.16, "400 K": 0.161, "500 K": 0.161, "600 K": 0.162}}, "dielectric_response": {"method": "Perturbation theory in r²SCAN+rVV10 by our DFT code, on one shifted k-point, with the ions' part from the harmonic modes at Γ. One soft mode can dominate that part in a cell.", "known_error": "These weren't checked against measurements, and defect levels in a quenched cell's gap can inflate them. In 99 chalcogenide cells the electronic constant was a median 6% above that of a method in VASP, and the static one 9%.", "electronic_dielectric_constant": 10.1, "static_dielectric_constant": 24.0, "mean_born_charges_e": {"Ge": 2.39, "Sb": 2.21, "Se": -1.76}}, "run_times": ["r²SCAN+rVV10 relaxation, perturbation theory with a field and Allen–Feldman sums in our DFT code (100 atoms): 1,030 s on 16 vCPUs (AMD EPYC)."]}